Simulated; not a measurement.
{"step": "CH3C(CH)O* → CH3C(C)O* + H*", "face": "Ru(10-15)", "about": "Part of a network of reactions for the thermal atomic layer deposition of Ru on itself. The slab was cut from the crystal at rev-vdW-DF2's lattice (a = 2.711, c = 4.276 Å), and is 7.2 Å thick, with its lowest 50% of atoms held. It has narrow (0001) terraces, between steps of both close-packed sorts. In rev-vdW-DF2's tests of this slab with Cl, CO and an adatom, a finer k-mesh than the energies' moved an energy of adsorption by up to 0.01 eV (0.6%), a wider cell (where the site was the same) by 0.01 eV (0.6%), and more held layers by 0.13 eV (7.0%), where the percentages are of those energies' mean size.", "method": "Plane-wave PAW DFT in our DFT code. rev-vdW-DF2 made the structures and vibrations, from starts that learned potentials proposed, and r²SCAN+rVV10, optB88-vdW and RPBE are single points on those structures. optB88-vdW is close kin to rev-vdW-DF2, so their agreement shows little, and RPBE has no dispersion, so it binds large fragments too weakly. A star marks what is adsorbed. Each fragment is alone in its cell on a clean face, where a film that grows is crowded and rough. Energies are electronic, with no zero-point energy unless they say so. The slab is Ru80, with its lowest 40 atoms held, in a cell of 1.35 nm² by 25 Å, with a dipole correction. Its k-mesh is 2×2 shifted for structures and 3×3 for energies, which are extrapolated from a Gaussian smearing of 0.2 eV. Each energy had a search for lower electronic states. rev-vdW-DF2's also tested for a magnet, and the other methods have spin only where it found one. Wavenumbers are with the slab held still, so by the reduced mass the stretch of a bond to one of its atoms is too low, by up to about half where that atom is much the lighter. Reactants and products are each at their lowest found, and apart, from runs that aren't among those timed here. Atoms count as bonded within 1.22 times the sum of their covalent radii plus 0.1 Å, and hollows of different stacking aren't told apart.", "search": "The learned potential PET-MAD began 18 scans and 40 guesses with the bonds half made, and refined the lowest, which it also tried at 24 other places. Another learned potential climbed from 32 copies of the lowest tops. DFT tried 1 of the lowest paths, and a lower one may exist. Moves between sites and conformers are taken to be faster than the step. One calculator jumped between all these structures, which is the likely cause of any warning on its trajectory's energy.", "known_errors": ["Against 15 barriers of small molecules on Ru, Rh, Ir and NiAl, derived from measurements (three are those of functionals that match molecular beams, one of them RPBE), the mean absolute error was 0.41 eV (46% of the mean size) in rev-vdW-DF2, 0.50 (55%) in r²SCAN+rVV10, 0.35 (39%) in optB88-vdW and 0.16 (18%) in RPBE. On average rev-vdW-DF2 put the 7 from the gas 0.56 eV (77%) too low, the 5 splittings on the surface 0.29 eV (31%) too low and the 3 recombinations 0.28 eV (22%) too high. In rev-vdW-DF2, 29 differences between them of over 0.2 eV (0.87 on average) were 58% off, and 86% had the right sign. So rev-vdW-DF2 missed our pass mark (0.2 eV and 25%, with differences under 50% off and 85% right in sign). RPBE met it. Trends between faces are barely tested. No measured case had a halogen, a precursor or a large ligand, or was on Mo or a silicide.", "A random 162 steps were searched again on PET-MAD alone, about three times as hard and from another seed. In rev-vdW-DF2 its top was over 0.1 eV lower (about 14% of a typical barrier) in 24, and that much higher in 11. Only 10 of the lower ones were converged saddles that lead to the products, and those were at most 0.5 eV lower.", "As a test of the program alone, VASP made r²SCAN+rVV10 single points on the same structures for 1099 steps of smaller fragments without spin. Its barriers differed from our DFT code's by a mean 0.004 eV (0.6% of their mean size), and by at most 0.03."], "outcome": "The top is a saddle that was converged on DFT's forces, with a negative curvature along its mode. DFT relaxations from its two sides gave the structures before and after it. Those could stop at 0.05 eV/Å, so either may be a shelf and no true minimum.", "top_above_the_reactants_eV": {"rev-vdW-DF2": 0.02, "r²SCAN+rVV10": -0.01, "optB88-vdW": 0.14, "RPBE": 0.13, "range": "0.15 eV, of values near zero (0.15 eV without RPBE)"}, "reaction_energy_eV": {"rev-vdW-DF2": -0.82, "r²SCAN+rVV10": -0.91, "optB88-vdW": -0.74, "RPBE": -0.73, "range": "0.18 eV, 23% of their mean size (0.17 eV without RPBE)", "signs": "agree"}, "rates": {"about": "By transition-state theory, at kT/h over the highest in free energy of the top and the two sides, with no tunnelling, diffusion or count of equivalent paths. Where two fragments meet, a constant is per site, and is to be multiplied by both coverages. The adsorbate's atoms vibrate harmonically on a rigid slab, with imaginary modes and those under 50 cm⁻¹ raised to that, which understates the entropy of what is loosely bound.", "°C": [200, 300, 400], "forward": {"rev-vdW-DF2_zero_point_change_to_the_top_eV": -0.15, "rev-vdW-DF2_prefactor_over_the_top_at_300_°C_per_s": "5.7e+12", "log10_rate_constant_per_s": {"rev-vdW-DF2": [13.0, 13.1, 13.1], "r²SCAN+rVV10": [13.0, 13.1, 13.1], "optB88-vdW": [12.8, 12.8, 12.9], "RPBE": [12.9, 12.9, 13.0], "range": [0.2, 0.3, 0.2], "range_without_RPBE": [0.2, 0.3, 0.2]}}, "backward": {"rev-vdW-DF2_zero_point_change_to_the_top_eV": -0.02, "rev-vdW-DF2_prefactor_over_the_top_at_300_°C_per_s": "6.6e+12", "log10_rate_constant_per_s": {"rev-vdW-DF2": [2.9, 4.7, 6.0], "r²SCAN+rVV10": [1.9, 3.9, 5.4], "optB88-vdW": [3.6, 5.2, 6.4], "RPBE": [3.7, 5.3, 6.5], "range": [1.8, 1.4, 1.1], "range_without_RPBE": [1.7, 1.3, 1.0]}}}, "in_rev-vdW-DF2": {"apart": {"CH3C(CH)O*": "C to 2 Ru; O to 2 Ru", "CH3C(C)O*": "C to 3 Ru; C to 1 Ru; O to 2 Ru", "H*": "H to 2 Ru"}, "along_the_path": {"before": {"eV_against_the_top_on_the_structures_mesh": -0.02, "parting_C1–H2_Å": 1.26, "bonded": "C to 3 Ru; H to 1 Ru; C to 1 Ru; O to 2 Ru"}, "top": {"eV_against_the_top_on_the_structures_mesh": 0.0, "parting_C1–H2_Å": 1.43, "bonded": "C to 3 Ru; H to 1 Ru; C to 1 Ru; O to 2 Ru"}, "after": {"eV_against_the_top_on_the_structures_mesh": -0.78, "parting_C1–H2_Å": 3.17, "bonded": "C to 3 Ru; H to 3 Ru; C to 1 Ru; O to 2 Ru"}}, "at_the_top": {"bonds_to_the_slab_Å": {"C1–Ru(s)": [2.05, 2.06, 2.13], "H2–Ru(s)": [1.69], "C3–Ru(s)": [2.39], "O8–Ru(s)": [2.12, 2.16]}, "own_bonds_Å": {"C1–C3": 1.44, "C3–C4": 1.5, "C4–H5": 1.1, "C4–H6": 1.1, "C4–H7": 1.1, "C3–O8": 1.35}, "bader_charge_e": -0.89, "bader_charges_e": {"C1": -0.46, "H2": -0.02, "C3": 0.51, "C4": 0.03, "H5": 0.03, "H6": 0.03, "H7": 0.03, "O8": -1.03}, "work_function_eV": {"clean": 4.87, "with_it": 4.66}, "d_band_centre_of_the_bonded_atoms_when_clean_eV": -1.45, "largest_move_of_a_slab_atom_Å": 0.1, "wavenumbers_cm-1": "602i 111 149 167 252 274 301 341 459 507 568 622 868 979 990 1190 1263 1347 1407 1414 1831 2915 2991 3026", "structure_Å": "C1 0.00 0.00 0.09; H2 -1.19 -0.25 0.84; C3 0.78 0.66 1.11; C4 0.17 1.49 2.20; H5 0.91 2.16 2.64; H6 -0.20 0.82 3.00; H7 -0.68 2.08 1.82; O8 2.02 0.19 1.38; Ru(s) 0.25 1.45 -1.45; Ru(s) 0.56 -1.30 -1.41; Ru(s) -1.88 -0.17 -0.69; Ru(s) 2.58 1.68 -0.09; Ru(s) 2.88 -1.04 -0.11"}}, "run_times": ["a search for a fragment's poses with the learned potential PET-MAD (88 atoms): 762 s on 16 vCPUs (Intel Xeon).", "a search for a step's saddles with the learned potential PET-MAD (88 atoms): 830 s on 16 vCPUs (AMD EPYC).", "rev-vdW-DF2 search for a saddle and its ends in our DFT code, with the learned potential PET-MAD choosing the steps (88 atoms): 459 s on 16 vCPUs (AMD EPYC).", "rev-vdW-DF2 relaxation of a slab in our DFT code (80 atoms): 45 s on 16 vCPUs (AMD EPYC).", "rev-vdW-DF2 single point on a slab in our DFT code, with a search for lower electronic states, 3 runs (80 to 88 atoms): 31 to 615 s each on 16 vCPUs (AMD EPYC, Intel Xeon).", "r²SCAN+rVV10 single point on a slab in our DFT code, with a search for lower electronic states, 2 runs (80 to 88 atoms): 170 to 428 s each on 16 vCPUs (AMD EPYC, Intel Xeon).", "optB88-vdW single point on a slab in our DFT code, with a search for lower electronic states, 2 runs (80 to 88 atoms): 45 to 274 s each on 16 vCPUs (AMD EPYC, Intel Xeon).", "RPBE single point on a slab in our DFT code, with a search for lower electronic states, 2 runs (80 to 88 atoms): 39 to 56 s each on 16 vCPUs (AMD EPYC).", "searches for saddles and their ends with a learned potential, and not DFT (88 atoms): 16 s on one shared H100.", "rev-vdW-DF2 force constants of an adsorbate by finite differences in our DFT code, 2 runs (88 atoms): 690 to 1,122 s each on 16 vCPUs (AMD EPYC, Intel Xeon)."]}